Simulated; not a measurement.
{"formula": "Co2VGe", "space_group": "Fm-3m", "property": "Bader charges", "method": {"name": "r²SCAN, with Bader's analysis of the density", "program": "our DFT code", "known_error": "In our tests on over 100 crystals, our DFT code's and VASP's mean charges of an element differed by 0.01 e in the median, and by about 0.3 e at most, in perchlorates, where our DFT code's match a calculation with all the electrons."}, "notes": ["A Bader charge is not an oxidation state: in a salt it's usually smaller, and in an alloy it also counts how the atoms share the space.", "Our own script averages the atoms' charges, and gives any maximum of the density on a bond between two like atoms of a non-metal or metalloid to those atoms.", "Electrons between the atoms, as in an electride, count as an atom's unless the density has a maximum there.", "The remaining notes are on the crystal's structure and ground state.", "r²SCAN puts the magnetic metals Cr, Fe and Co too low in energy beside many of their compounds, so one that has been made can seem unstable, most of all where that element is among its competing phases.", "r²SCAN can give a metal moments that are too large, or that the real one lacks, and can choose the wrong order."], "values": {"mean_charges_e": {"Co": -0.38, "V": 1.04, "Ge": -0.28}, "mean_basin_volumes_Å3": {"Co": 11.8, "V": 9.4, "Ge": 13.9}}, "structure": {"cell": {"a": 5.724}, "sites": [["Co", "8c", 0.25, 0.25, 0.25], ["V", "4a", 0, 0, 0], ["Ge", "4b", 0.5, 0.5, 0.5]], "relaxed_in": "r²SCAN", "starting_structure": "a calculated one from the Materials Project"}, "ground_state": {"method": "r²SCAN", "program": "our DFT code", "energy_above_hull_meV_per_atom": 37, "magnetic_order": "ferromagnetic"}, "run_times": {"this_property": ["Our DFT code, r²SCAN single point with Bader charges (4 atoms, 17×17×17 k-mesh, spin-polarised): 39 s on 4 vCPUs (AMD EPYC)."]}}